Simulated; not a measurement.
{"step": "Si2H6* → SiH3SiH2* + H*", "covered_by": "C6H6*, 3 in the cell, or 1.8 a nm²", "abbreviations": {"C6H6": "benzene, C6H6"}, "face": "tetragonal MoSi₂(112)", "about": "Part of a network of reactions for the thermal atomic layer deposition of MoSi2 on itself. The slab was cut from the crystal at rev-vdW-DF2's lattice (a = 3.215, c = 7.867 Å), and is 8.3 Å thick, with its lowest 57% of atoms held and Si outermost. In rev-vdW-DF2 it had the lowest surface energy of 19 endings of 9 low-index faces that aren't polar, each in its smallest cell, at chemical potentials midway between those of the film's equilibria with its two neighbouring solids. In rev-vdW-DF2's tests of this slab with Cl, CO and an adatom, a finer k-mesh than the energies' moved an energy of adsorption by up to 0.02 eV (1.8%), a wider cell (where the site was the same) by 0.03 eV (2.3%), and more held layers by 0.09 eV (7.4%), where the percentages are of those energies' mean size. Its outer atoms shift off their symmetric places, in patterns that lie within 0.02 eV a cell of one another. The film is taken to be this form of the crystal, though it may grow in another, or be amorphous.", "method": "Plane-wave PAW DFT in our DFT code. rev-vdW-DF2 made the structures and vibrations, from starts that learned potentials proposed, and r²SCAN+rVV10, optB88-vdW and RPBE are single points on those structures. optB88-vdW is close kin to rev-vdW-DF2, so their agreement shows little. RPBE has no dispersion, so it binds large fragments too weakly, to the slab and to each other. A star marks what is adsorbed. Energies are electronic, with no zero-point energy unless they say so. PET-MAD ran with D3 dispersion. The slab is Mo32Si80, with its lowest 64 atoms held, in a cell of 1.65 nm² by 27.5 Å, with a dipole correction. Its k-mesh is 2×2 shifted for structures and 2×2 shifted for energies, which are extrapolated from a Gaussian smearing of 0.2 eV. Each energy had a search for lower electronic states. rev-vdW-DF2's also tested for a magnet, and the other methods have spin only where it found one. In a bond or a structure the slab's atoms are marked (s) and the layer's (l), and z is from the slab's highest atom under the layer alone. Atoms count as bonded within 1.22 times the sum of their covalent radii plus 0.1 Å, and hollows of different stacking aren't told apart. Wavenumbers are with the slab held still, so by the reduced mass the stretch of a bond to one of its atoms is too low, by up to about half where that atom is much the lighter. The layer is held still too, so the stretch of a heavy atom's bond to one of its light atoms can be several times too low. The layer's copies are spectators, and whatever the equation names is added to them. Every structure has that same count, which stay whole on the slab but are arranged anew, and its energy is taken against the layer alone, as its own search arranged it, which needn't be the lowest way. What is added can squeeze the spectators into the rest of a small cell, which can cost more than on a wide face at this coverage. Only a metal atom that is added, bare or in a complex, may bond to spectators, and not if one of its ligands is their like. Any other bond to one counts as another species, and so as another step. Whether such a layer would form, or last at a process's temperature, isn't tested here. Each reactant and product is at its lowest found, in a cell of its own with the whole layer. But Si2H6* was sought by landing the free molecule, so a lower form may lie behind a barrier. A path may pass through such a form, and the values still count from the given one.", "the_layer_alone_in_rev-vdW-DF2": {"copies_by_their_bonds": {"C to 1 Si (×2)": 3}}, "search": "The learned potential PET-MAD began 18 scans and 40 guesses with the bonds half made, tried tops in 64 further arrangements of the spectators, and refined the lowest. DFT tried 3 of its lowest paths, and a lower one may exist. Moves between sites, of the spectators too, are taken to be faster than the step.", "known_errors": ["Against 15 barriers of small molecules on Ru, Rh, Ir and NiAl, derived from measurements (three are those of functionals that match molecular beams, one of them RPBE), the mean absolute error was 0.41 eV (46% of the mean size) in rev-vdW-DF2, 0.50 (55%) in r²SCAN+rVV10, 0.35 (39%) in optB88-vdW and 0.16 (18%) in RPBE. On average rev-vdW-DF2 put the 7 from the gas 0.56 eV (77%) too low, the 5 splittings on the surface 0.29 eV (31%) too low and the 3 recombinations 0.28 eV (22%) too high. In rev-vdW-DF2, 29 differences between them of over 0.2 eV (0.87 on average) were 58% off, and 86% had the right sign. So rev-vdW-DF2 missed our pass mark (0.2 eV and 25%, with differences under 50% off and 85% right in sign). RPBE met it. Trends between faces are barely tested. No measured case had a halogen, a precursor or a large ligand, or was on Mo or a silicide.", "That check is of clean faces. Among spectators only two values were checked, water's binding among O on Ru and CO's barrier to burning among O on Rh (with 0.44 of a layer, against the measured 0.5), and the mean absolute error was 0.18 eV (20% of the mean size) in rev-vdW-DF2, 0.33 (37%) in r²SCAN+rVV10, 0.18 (21%) in optB88-vdW and 0.27 (30%) in RPBE. These are too few for a pass.", "A lower arrangement may exist. A fragment that is no step's reactant has seldom had such a start.", "Of 161 random states and tops on covered faces, a search twice as long from another seed found one lower by over 0.1 eV for 29 (18%), by 1.12 eV at most, and only a higher one for 25. It found one for 1 of the 2 that had none.", "In 14 random cases with no spin in the narrower cells, VASP's r²SCAN+rVV10 gave the saddles' heights over their two ends within 0.008 eV of this program's on average (1.0% of their mean size), and 0.04 eV at worst."], "outcome": "The top is a saddle that was converged on DFT's forces, with a negative curvature along its mode. DFT relaxations from its two sides gave the structures before and after it. Those could stop at 0.05 eV/Å, so either may be a shelf and no true minimum. It's the highest point of a path of several stages, not all of which DFT followed. The reactants are still whole on both sides of this saddle, so it only changes how they're bound. ", "top_above_the_reactants_eV": {"covered": {"rev-vdW-DF2": 0.37, "r²SCAN+rVV10": 0.4, "optB88-vdW": 0.45, "RPBE": 0.53, "range": "0.16 eV, 37% of their mean size (0.08 eV without RPBE)"}, "clean": {"rev-vdW-DF2": 0.42, "r²SCAN+rVV10": 0.43, "optB88-vdW": 0.5, "RPBE": 0.47}}, "top_above_the_free_molecule_eV": {"covered": {"rev-vdW-DF2": -0.15, "r²SCAN+rVV10": -0.08, "optB88-vdW": -0.18, "RPBE": 0.81, "range": "0.99 eV, 325% of their mean size (0.10 eV without RPBE)", "signs": "differ, but only by RPBE's"}, "clean": {"rev-vdW-DF2": 0.03, "r²SCAN+rVV10": 0.05, "optB88-vdW": 0.03, "RPBE": 0.68}}, "top_above_the_products_eV": {"covered": {"rev-vdW-DF2": 1.09, "r²SCAN+rVV10": 1.19, "optB88-vdW": 1.17, "RPBE": 1.18, "range": "0.10 eV, 9% of their mean size (0.10 eV without RPBE)"}, "clean": {"rev-vdW-DF2": 1.57, "r²SCAN+rVV10": 1.76, "optB88-vdW": 1.64, "RPBE": 1.64}}, "reaction_energy_eV": {"covered": {"rev-vdW-DF2": -0.72, "r²SCAN+rVV10": -0.78, "optB88-vdW": -0.72, "RPBE": -0.65, "range": "0.13 eV, 18% of their mean size (0.06 eV without RPBE)", "signs": "agree"}, "clean": {"rev-vdW-DF2": -1.16, "r²SCAN+rVV10": -1.33, "optB88-vdW": -1.14, "RPBE": -1.17}}, "rise_of_the_top_from_the_clean_face_eV": {"rev-vdW-DF2": -0.17, "r²SCAN+rVV10": -0.13, "optB88-vdW": -0.21, "RPBE": 0.13, "range": "0.34 eV, 212% of their mean size (0.08 eV without RPBE)", "signs": "differ, but only by RPBE's"}, "rates": {"about": "By transition-state theory, at kT/h over the highest in free energy of the top and the two sides, with no tunnelling, diffusion or count of equivalent paths. Where two fragments meet, a constant is per site, and is to be multiplied by both coverages. The adsorbate's atoms vibrate harmonically on a rigid slab, with imaginary modes and those under 50 cm⁻¹ raised to that, which understates the entropy of what is loosely bound. They leave out the layer's own vibrations and the entropy of its arrangements.", "°C": [200, 300, 400], "forward": {"rev-vdW-DF2_zero_point_change_to_the_top_eV": -0.08, "rev-vdW-DF2_prefactor_over_the_top_at_300_°C_per_s": "2.2e+11", "log10_rate_constant_per_s": {"rev-vdW-DF2": [8.3, 8.8, 9.2], "r²SCAN+rVV10": [7.9, 8.5, 8.9], "optB88-vdW": [7.4, 8.1, 8.6], "RPBE": [6.5, 7.4, 7.9], "range": [1.8, 1.4, 1.3], "range_without_RPBE": [0.9, 0.7, 0.6]}}, "backward": {"rev-vdW-DF2_zero_point_change_to_the_top_eV": -0.07, "rev-vdW-DF2_prefactor_over_the_top_at_300_°C_per_s": "2.8e+12", "log10_rate_constant_per_s": {"rev-vdW-DF2": [1.5, 3.4, 4.8], "r²SCAN+rVV10": [0.5, 2.6, 4.1], "optB88-vdW": [0.7, 2.8, 4.2], "RPBE": [0.5, 2.6, 4.1], "range": [1.0, 0.8, 0.7], "range_without_RPBE": [1.0, 0.8, 0.7]}}, "from_the_gas": {"about": "Of an ideal gas that is trapped at every collision, and then either leaves or takes this step, on 15 sites a nm². It assumes a free way to where the path begins, which may be a ready hole in the layer, so the real chance may be orders of magnitude lower.", "collisions_per_site_and_s_at_10_Pa": [10000.0, 9300.0, 8600.0], "log10_chance_per_collision_if_the_way_in_is_free": {"rev-vdW-DF2": [-1.9, -2.1, -2.3], "r²SCAN+rVV10": [-2.6, -2.7, -2.7], "optB88-vdW": [-1.6, -1.9, -2.0], "RPBE": [-12.1, -10.5, -9.4], "range": [10.5, 8.6, 7.4], "range_without_RPBE": [1.0, 0.8, 0.7]}}}, "in_rev-vdW-DF2": {"apart": {"Si2H6*": "it lies clear of the slab", "H*": "H to 1 Si", "SiH3SiH2*": "Si to 1 Si"}, "along_the_path": {"before": {"eV_against_the_top_on_the_structures_mesh": -0.36, "parting_Si1–H2_Å": 1.5, "bonded": "it lies clear of the slab"}, "top": {"eV_against_the_top_on_the_structures_mesh": 0.0, "parting_Si1–H2_Å": 1.59, "bonded": "Si to 1 Si"}, "after": {"eV_against_the_top_on_the_structures_mesh": -0.43, "parting_Si1–H2_Å": 1.79, "bonded": "Si to 1 Si; H to 1 Si (×2)"}}, "at_the_top": {"bonds_to_the_slab_Å": {"Si1–Si(s)": [2.88]}, "own_bonds_Å": {"Si1–H2": 1.59, "Si1–H3": 1.58, "Si1–H4": 1.51, "Si1–Si5": 2.35, "Si5–H6": 1.5, "Si5–H7": 1.5, "Si5–H8": 1.5}, "bader_charge_e": -0.23, "bader_charges_e": {"Si1": 1.61, "H2": -0.59, "H3": -0.59, "H4": -0.64, "Si5": 1.91, "H6": -0.64, "H7": -0.64, "H8": -0.65}, "work_function_eV": {"the_layer_alone": 4.27, "with_it": 4.38}, "wavenumbers_cm-1": "185i 61 78 94 104 196 364 387 426 444 561 599 687 836 869 915 920 971 1359 1466 2030 2120 2135 2141", "to_the_nearest_spectators_Å": ["Si5–H(l) 3.15", "Si5–H(l) 3.16", "H8–H(l) 3.70"], "structure_Å": "Si1 0.00 0.00 2.08; H2 0.83 -1.22 1.50; H3 -1.24 0.81 1.53; H4 -0.69 -0.74 3.21; Si5 1.51 1.52 3.04; H6 2.50 0.80 3.89; H7 0.78 2.51 3.90; H8 2.26 2.29 1.99; Si(s) 0.73 0.75 -0.60; H(l) 4.62 1.60 2.52; H(l) 1.58 4.64 2.52; H(l) 5.57 3.89 2.36"}}, "notes": ["Some of the clean face's values are from a cell of another width.", "The two faces' tops are bound in unlike ways, so their difference includes a change of path.", "In RPBE the reactant lies above the free molecule at this structure, so barriers and rates from that state mean little there."], "doubts": ["Some of these results are doubtful; see the notes after them."], "notes_on_the_results": {"doubts": ["In rev-vdW-DF2 2 of 4 starts of H* didn't stay as they were. The lowest of those bonded to a spectator, or changed or pushed off one, 0.05 eV below the given state, which may be short-lived."]}, "run_times": ["a search for a fragment's layers with the learned potential PET-MAD (172 atoms): 1,796 s on 16 vCPUs (AMD EPYC).", "anneals by molecular dynamics, and relaxations with a learned potential, and not DFT (148 atoms): 67 s on one shared H100.", "relaxations with a learned potential, and not DFT (148 atoms): 3 s on one shared H100.", "rev-vdW-DF2 relaxation of a slab in our DFT code, 4 runs (148 atoms): 180 to 809 s each on 16 vCPUs (AMD EPYC).", "rev-vdW-DF2 single point on a slab in our DFT code, with a search for lower electronic states, 4 runs (148 to 156 atoms): 74 to 316 s each on 16 vCPUs (AMD EPYC, Intel Xeon).", "a search for a fragment's poses with the learned potential PET-MAD (120 atoms): 468 s on 16 vCPUs (Intel Xeon).", "a search for a step's saddles with the learned potential PET-MAD, 2 runs (120 to 156 atoms): 1,352 to 3,250 s each on 16 vCPUs (AMD EPYC).", "a search for a fragment's poses among spectators with the learned potential PET-MAD (156 atoms): 1,045 s on 16 vCPUs (AMD EPYC).", "rev-vdW-DF2 search for a saddle and its ends in our DFT code, with the learned potential PET-MAD choosing the steps (156 atoms): 4,058 s on 16 vCPUs (AMD EPYC).", "r²SCAN+rVV10 single point on a slab in our DFT code, with a search for lower electronic states, 2 runs (148 to 156 atoms): 122 to 229 s each on 16 vCPUs (AMD EPYC, Intel Xeon).", "optB88-vdW single point on a slab in our DFT code, with a search for lower electronic states, 2 runs (148 to 156 atoms): 37 to 43 s each on 16 vCPUs (AMD EPYC).", "RPBE single point on a slab in our DFT code, with a search for lower electronic states, 2 runs (148 to 156 atoms): 35 to 71 s each on 16 vCPUs (AMD EPYC, Intel Xeon).", "rev-vdW-DF2 force constants of an adsorbate by finite differences in our DFT code, 2 runs (156 atoms): 600 to 639 s each on 16 vCPUs (Intel Xeon)."]}